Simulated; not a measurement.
{"formula": "Ti6NbZn", "space_group": "P4/mmm", "property": "altermagnetism and spin splitting", "method": {"name": "r²SCAN", "program": "dft", "known_error": "Its classing of a given order agreed with a second analysis for all 137 antiferromagnets in our tests, so it is as sure as the calculated order and structure."}, "notes": ["The remaining notes are on the crystal's structure and ground state.", "r²SCAN can give a metal moments that are too large, or that the real one lacks, and can choose the wrong order."], "values": {"is_altermagnet": false, "largest_spin_moment_within_a_sphere_μB": 0.99}, "structure": {"cell": {"a": 4.043, "c": 8.297}, "sites": [["Ti", "1a", 0, 0, 0], ["Ti", "1b", 0, 0, 0.5], ["Ti", "4i", 0, 0.5, 0.254], ["Nb", "1c", 0.5, 0.5, 0], ["Zn", "1d", 0.5, 0.5, 0.5]], "relaxed_in": "r²SCAN", "starting_structure": "a calculated one from the Alexandria database"}, "ground_state": {"method": "r²SCAN", "program": "dft", "energy_above_hull_meV_per_atom": 69, "magnetic_order": "antiferromagnetic"}, "notes_on_the_results": {"notes": ["In the calculated order, spins are opposed in all of the Ti2–Ti2 pairs at 4.04 Å and in none at 5.72 Å. An element's sites are numbered as they come in the structure. The real crystal's pattern can be another.", "It isn't an altermagnet, since a translation takes one spin's atoms to the other's, which makes the two spins' bands the same at every k-point. None of the orders that were searched is one."]}}